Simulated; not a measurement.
{"formula": "BaCu2MnBr8", "space_group": "C2/m", "property": "electric field gradients and quadrupole couplings", "method": {"name": "r²SCAN+U+rVV10 (U = 3 eV on Cu and 1.7 eV on Mn)", "program": "dft", "known_error": "In our tests on 74 crystals, none a known magnet or with a U, 83 quadrupole couplings lay typically 10% from the measured ones, but small ones can be far off, and in four salts with nearly degenerate d orbitals Fe's Mössbauer splittings were mostly 1.6 to 3 times too large."}, "notes": ["The gradients are for atoms at rest. Vzz is the tensor's principal value of largest size. A coupling is the size of eQVzz/h, for the isotope's tabulated quadrupole moment Q (Stone, IAEA, INDC(NDS)-0833, 2021). A site's number counts its element's sites in the structure's order.", "The gradients are those of the magnetic state, whose order, uneven filling of the orbitals or slight distortion can give a site a gradient or an asymmetry that the structure's symmetry forbids. Where it makes a site's atoms differ, the largest is given. An NQR line leaves out the hyperfine field of that order, which would split it.", "The remaining notes are on the crystal's structure and ground state.", "In our tests on five chlorides and bromides, the gap in r²SCAN with a U was up to 1.5 eV too narrow.", "r²SCAN+U+rVV10 can choose the wrong magnetic order, or give one to a crystal that really has none.", "Where Cu is beyond divalent, the gap and the moments can be false: r²SCAN with a U gave both to LaCuO₃, whose films are paramagnetic metals (Wang et al., arXiv:2504.07369, 2025)."], "caution": "Some of these results are doubtful; see the notes after them.", "values": {"sites": {"Ba": {"Vzz_1e21_V_per_m2": 7.22, "asymmetry": 0.81, "isotope": "137Ba", "quadrupole_coupling_size_MHz": 41.2, "highest_NQR_line_MHz": 22.8}, "Cu": {"Vzz_1e21_V_per_m2": -9.72, "asymmetry": 0.88, "Vzz_axis": "at 71° to its shortest bond (to Br)", "isotope": "63Cu", "quadrupole_coupling_size_MHz": 51.7, "highest_NQR_line_MHz": 29.0}, "Mn": {"Vzz_1e21_V_per_m2": -1.26, "asymmetry": 0.11, "isotope": "55Mn", "quadrupole_coupling_size_MHz": 10.0, "highest_NQR_line_MHz": 3.0}, "Br1": {"Vzz_1e21_V_per_m2": 32.7, "asymmetry": 0.88, "isotope": "79Br", "quadrupole_coupling_size_MHz": 244, "highest_NQR_line_MHz": 137}, "Br2": {"Vzz_1e21_V_per_m2": 25.2, "asymmetry": 0.25, "isotope": "79Br", "quadrupole_coupling_size_MHz": 188, "highest_NQR_line_MHz": 94.9}, "Br3": {"Vzz_1e21_V_per_m2": 21.9, "asymmetry": 0.59, "isotope": "79Br", "quadrupole_coupling_size_MHz": 163, "highest_NQR_line_MHz": 86.2}}}, "structure": {"cell": {"a": 9.962, "b": 7.631, "c": 9.419, "beta": 91.56}, "sites": [["Ba", "2a", 0, 0, 0], ["Cu", "4i", 0.3574, 0, 0.7269], ["Mn", "2c", 0, 0, 0.5], ["Br", "4i", 0.2586, 0, 0.4999], ["Br", "4i", 0.3211, 0, 0.9716], ["Br", "8j", -0.0004, 0.2367, 0.7108]], "relaxed_in": "r²SCAN+U+rVV10 (U = 3 eV on Cu and 1.7 eV on Mn)", "starting_structure": "a calculated one from the Alexandria database"}, "ground_state": {"method": "r²SCAN+U+rVV10", "program": "dft", "energy_above_hull_meV_per_atom": 104, "magnetic_order": "ferrimagnetic", "kind_of_order_is_decided_in_this_method": false}, "notes_on_the_results": {"notes": ["By Löwdin's projections, Cu's d orbitals hold 9.55 electrons, and dxy + dx²−y² − (dxz + dyz)/2 − dz² is −0.35, with z along the axis of Vzz. These counts move charge from anions to cations, so they compare only between sites with like neighbours, and to about 0.03 electron. A positive imbalance makes Vzz more positive, but uneven p orbitals, which aren't counted, often outweigh it.", "Where the asymmetry is near 1, Vzz's sign and axis say little.", "The remaining notes are on the crystal's structure and ground state.", "The magnetic order is undecided, since the lowest states are too close to rank with confidence.", "The electrons with a U may settle in several states, and this is the lowest that a search found in this cell."]}, "run_times": {"this_property": ["r²SCAN+U+rVV10 single point with electric field gradients (12 atoms, 100 k-points, spin-polarised): 52 s on 16 vCPUs (Intel Xeon).", "r²SCAN+U+rVV10 single point (12 atoms, 100 k-points, spin-polarised): 72 s on 16 vCPUs (Intel Xeon).", "Together these used 33 vCPU-minutes."]}}